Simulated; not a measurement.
{"formula": "Y3Ga4Ge2", "space_group": "C2/m", "property": "plasma frequency and Fermi velocity", "method": {"name": "r²SCAN", "program": "The DFT code and BoltzTraP2 26.3.1", "known_error": "In our tests on 28 metals, its plasma frequencies missed the measured ones by 13% in the median and were mostly too high, most of all in the magnets Fe and FeSn, at 1.7 and 2.6 times the measured."}, "notes": ["BoltzTraP2 interpolated the bands from 845 irreducible k-points. The sums over the Fermi surface are at 300 K, without spin–orbit coupling. The plasma frequency is Drude's, unscreened. All electrons are taken to have one mean free path λ, which isn't calculated. Correlations that make electrons heavier are left out."], "values": {"plasma_frequency_eV": 3.87, "rms_fermi_velocity_1e5_m_per_s": 6.82, "resistivity_times_mean_free_path_1e-16_ohm_m2": 23.0, "lowest_plasma_frequency_eV": 3.68, "highest_plasma_frequency_eV": 4.06, "resistivity_times_mean_free_path_along_best_axis_1e-16_ohm_m2": 21.3, "resistivity_times_mean_free_path_along_worst_axis_1e-16_ohm_m2": 25.5}, "structure": {"cell": {"a": 11.056, "b": 4.132, "c": 8.299, "beta": 99.7}, "sites": [["Y", "2a", 0, 0, 0], ["Y", "4i", 0.333, 0, 0.3325], ["Ga", "4i", 0.0298, 0, 0.3659], ["Ga", "4i", 0.2965, 0, 0.9662], ["Ge", "4i", 0.3687, 0, 0.7023]], "relaxed_in": "r²SCAN", "starting_structure": "a calculated one from the Alexandria database"}, "ground_state": {"method": "r²SCAN", "program": "dft", "energy_above_hull_meV_per_atom": 1, "magnetic_order": "none"}, "notes_on_the_results": {"notes": ["The plasma frequency is 4.06 eV at 6° from c, 3.85 along b and 3.68 at 6° from the normal to the bc plane, with a root mean square of 3.87. On their own k-mesh, these sums have 0.26 states per eV and atom at the Fermi level.", "The resistivity times λ is 21.3 × 10⁻¹⁶ Ω m² at 3° from c, 22.6 along b and 25.5 at 3° from the normal to the bc plane, with a harmonic mean of 23.0."]}, "run_times": {"this_property": ["r²SCAN single point with band energies, 5 runs (9 atoms, 240 k-points): from 10 s (bands at 124 k-points) to 22 s (bands at 845 k-points) on 16 vCPUs (AMD EPYC), summing to 89 s.", "BoltzTraP2, band interpolation and Boltzmann transport, 3 runs (9 atoms, 5 bands): from 6 s (124 irreducible k-points) to 8 s (845 irreducible k-points) on 4 vCPUs (AMD EPYC), summing to 20 s.", "Together these used 25 vCPU-minutes."]}}